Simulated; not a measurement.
{"formula": "Li3Mn2HfSe6", "space_group": "C2/m", "property": "band gap", "method": {"name": "HSE06, without phonons or spin–orbit coupling", "program": "dft", "known_error": "In our tests HSE06 and r²SCAN disagreed on which magnets are half-metals, as on Co₂MnSi and Co₂FeSi, and we have no test of one spin's gap against measurement."}, "notes": ["HSE06 exaggerates a metal's splitting of the spins, and can make a half-metal of one that really has no such gap, or no moments.", "The calculation keeps the crystal's symmetry, so it could miss a gap that needs orbitals or charges to order, or atoms to pair.", "The remaining notes are on the crystal's structure and ground state.", "Without a U, r²SCAN can turn an insulating sulfide or selenide with moments into a metal, as r²SCAN did GaV₄S₈ in our tests, though most such metals had no gap in HSE06 either.", "r²SCAN can give a metal moments that are too large, or that the real one lacks, and can choose the wrong order."], "structure": {"cell": {"a": 6.565, "b": 11.408, "c": 6.744, "beta": 108.81}, "sites": [["Li", "2a", 0, 0, 0], ["Li", "4g", 0, 0.3329, 0], ["Mn", "4h", 0, 0.1666, 0.5], ["Hf", "2d", 0, 0.5, 0.5], ["Se", "4i", 0.2463, 0, 0.7387], ["Se", "8j", 0.2467, 0.3334, 0.738]], "relaxed_in": "r²SCAN", "starting_structure": "a calculated one from the Alexandria database"}, "values": {"band_gap_eV": 0.0, "gap_of_one_spin_eV": 2.12}, "ground_state": {"method": "r²SCAN", "program": "dft", "energy_above_hull_meV_per_atom": 19, "band_gap_eV": 0.0, "band_gap_with_spin_orbit_eV": 0.0, "magnetic_order": "ferromagnetic"}, "notes_on_the_results": {"notes": ["It is a half-metal in HSE06: the minority spin has a gap of 2.12 eV, with the Fermi level about 0.4 eV above the gap's lower edge.", "In r²SCAN it is a half-metal too.", "The remaining notes are on the crystal's structure and ground state.", "The ground state's Fermi level lies about 0.4 eV below a gap of about 0.7 eV, with 1 hole between them for every 12 atoms."]}, "run_times": {"this_property": ["HSE06 single point with band energies, 2 runs (12 atoms, 4×4×4 k-mesh, bands at 7 k-points, spin-polarised): 1.7 to 2.8 min each on 16 vCPUs (Intel Xeon).", "PBEsol+U single point, 2 runs (12 atoms, 18 k-points, spin-polarised): 5 s each on 4 vCPUs (AMD EPYC).", "PBEsol+U search for the lowest filling of the orbitals (12 atoms, 18 k-points, spin-polarised, light settings): 5 s on 4 vCPUs (AMD EPYC).", "Together these used 73 vCPU-minutes."]}}